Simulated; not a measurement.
{"formula": "ScAsO4", "space_group": "I4_1/amd", "property": "point defect", "of": {"defect": "N on O's site"}, "method": {"name": "r²SCAN supercell at one k-point, searched from several starting structures in PBEsol, relaxed in VASP, given its energies by single points in our DFT code, corrected for its size, and set against HSE06's band edges", "program": "VASP 6.6.1 for the supercells' structures, with our DFT code for their energies, our DFT code for the band edges and the permittivity, and pydefect 0.10.1 for the correction", "known_error": "Twenty-four acceptors' levels were 0.26 eV from measured ones on average, and mostly too deep; formation energies were 0.5 eV off for Schottky and Frenkel pairs, nearly all in halides, and a like calculation of neutral oxygen vacancies was 0.8 eV off. All those tests but the oxygen vacancies' had VASP's energies for the supercells, and not our DFT code's. The cells weren't relaxed again in our DFT code, which would usually change the energies only slightly. A capture's relaxation and emission peak are more sensitive to that."}, "notes": ["Charges from +3 to −1 were calculated, in a supercell of 72 atoms whose images lie 9.5 Å apart. There, at one mean-value k-point, away from Γ, VASP relaxed 18 defect structures with PBEsol, and then, with r²SCAN, the best at each charge that the defect held. A relaxation stops, often at its first step in the second functional, once it is predicted to gain under 4 meV more in the first or 8 meV in the second, and that gain is counted. One that runs out of steps may have up to 50 meV left. The size correction (after Kumagai and Oba) uses a static permittivity of 11.9 to 14.4 by axis.", "The remaining notes are on the crystal's structure and ground state.", "The gap in r²SCAN is typically 20 to 30% too narrow, by our tests."], "values": {"host_band_gap_eV": 6.0, "stable_charges": [3, 2, 1, 0, -1], "further_charges_may_be_stable": true, "transition_levels": [{"charges": "+3/+2", "above_valence_band_eV": null, "below_conduction_band_eV": null}, {"charges": "+2/+1", "above_valence_band_eV": 1.66, "below_conduction_band_eV": 4.34}, {"charges": "+1/0", "above_valence_band_eV": 1.76, "below_conduction_band_eV": 4.24}, {"charges": "0/-1", "above_valence_band_eV": 2.66, "below_conduction_band_eV": 3.34}], "formation_energy_with_fermi_level_at_valence_band_top_eV": {"+3": null, "+2": null, "+1": null, "0": 3.88, "-1": 6.54}, "formation_energy_with_fermi_level_in_mid_gap_eV": 3.54, "growth_for_these_energies": {"favours_the_defect": "most", "chemical_potentials_from_elements_at_0_K_eV": {"N": -1.03, "O": -2.02}, "in_equilibrium_with": ["N₂ gas at 1000 K and 1 bar", "solid Sc₂O₃ from the Materials Project", "solid Sc₃As₅O₁₂ (structure by analogy)"]}, "unpaired_electrons": {"+3": null, "+2": null, "+1": null, "0": 1, "-1": 0}, "capture_of_a_carrier": {"charge_before": 0, "captures": "electron", "zero_phonon_line_eV": 3.34, "relaxation_energy_eV": null, "mean_phonon_energy_meV": null, "huang_rhys_factor": null, "classical_barrier_to_nonradiative_capture_eV": null, "emission_peak_if_radiative_eV": null, "emission_width_at_300_K_eV": null}}, "structure": {"origin_choice": 2, "cell": {"a": 6.725, "c": 6.119}, "sites": [["Sc", "4a", 0, 0.75, 0.125], ["As", "4b", 0, 0.25, 0.375], ["O", "16h", 0, 0.0631, 0.1918]], "relaxed_in": "r²SCAN", "starting_structure": "a calculated one from the Materials Project"}, "ground_state": {"method": "r²SCAN", "program": "our DFT code", "energy_above_hull_meV_per_atom": 0, "magnetic_order": "none"}, "notes_on_the_results": {"notes": ["Aligned by the mean electrostatic potential, HSE06's valence-band top lies 0.81 eV below r²SCAN's, and its conduction-band bottom 0.51 eV above r²SCAN's, whose gap is 4.69 eV with the supercell's settings. Unless it is said below, a deep level stays put while those edges move, so its depth changes by that edge's shift.", "The formation energies and levels are from single points in our DFT code with r²SCAN, at the same k-point, on the structures that VASP relaxed: the perfect cell's and the defect's at charges of +3, +2, +1, 0 and −1. The elements' energies are our DFT code's too, as the chemical potentials are. The structures, the spins, the orbitals that decide which states count and the relaxation that follows a capture are VASP's. So are r²SCAN's own gap and band edges above, and the energy by which the perfect crystal traps a carrier, which therefore compares only roughly with the energies here.", "At a charge of −1, it has 1 As at 1.68 Å and 2 Sc at 2.05 to 2.18 Å, where O had 1 As at 1.68 Å and 2 Sc at 2.15 to 2.31 Å. At a charge of 0, with one unpaired electron and 77% of the atoms' spin on one N, it has 1 As at 1.76 Å and 2 Sc at 2.18 to 2.29 Å, where O had 1 As at 1.68 Å and 2 Sc at 2.15 to 2.31 Å. At a charge of +1, it has 1 O at 1.47 Å, 1 As at 1.82 Å and 2 Sc at 2.32 to 2.36 Å, where O had 1 As at 1.68 Å and 2 Sc at 2.15 to 2.31 Å, and lies 0.6 Å off the site, and one O atom has moved 1.0 Å towards the defect's site. At a charge of +2, with one unpaired electron and 90% of the atoms' spin on one N and one O, it has 1 O at 1.34 Å, 1 As at 1.84 Å and 1 Sc at 2.13 Å, where O had 1 As at 1.68 Å and 2 Sc at 2.15 to 2.31 Å (of which 1 Sc is now 2.96 Å away), and lies 0.4 Å off the site, and one O atom has moved 1.4 Å towards the defect's site. At a charge of +3, it has 1 O at 1.23 Å and 1 Sc at 2.24 Å, where O had 1 As at 1.68 Å and 2 Sc at 2.15 to 2.31 Å (of which 1 Sc is now 3.06 Å away and 1 As is now 1.94 Å away), and lies 0.4 Å off the site, and one O atom has moved 1.5 Å towards the defect's site.", "At a charge of 0 the defect can capture an electron from the conduction-band bottom, which frees 3.34 eV. The energy that the atoms then give to phonons is too sensitive to the small forces that were left on the initial structure, so it isn't given, and nor is what follows from it. Any error in HSE06's gap passes into these energies. The electron is taken from its band's edge, though by this method it first traps itself in this crystal, by 0.73 eV, which would lower the zero-phonon line by as much.", "N₂ and O₂ are taken as no richer than at 1000 K and 1 bar, and all else is at 0 K. With the Fermi level near enough to the valence-band top its energy may be below zero, and if so it would form until it had pushed the Fermi level back.", "The charge +1 came out stable by no more than this method's error, so it may not be stable at all. No charge more positive than +3 was calculated, though it may reach one, so a level may be missing, and the formation energy too high. Only the nearest neighbours are listed, so longer bonds may be left out. HSE06 often makes so wide a gap too narrow, by a few tenths of an eV or, in the widest, by over 2 eV, so levels may lie further from one edge or both than is given, and one just inside the true gap may be missed. The edges' error also passes into the formation energies of charged states, and of those with a shallow or localised carrier.", "At one or more charges, the potentials at the distant atoms, on which the correction for the supercell's size is aligned, disagree among themselves. So that correction is unusually uncertain there, and the values that it's likeliest to spoil aren't given.", "With two or more holes, this defect may have a lower structure than the search found, since the atoms around it can then bond or move in more ways than were tried. So the values that this is likeliest to change aren't given, and the others are for the structures that were found."]}, "run_times": {"this_property": ["Our DFT code, r²SCAN single point, 7 runs: from 9 s (12 atoms, 4×4×4 k-mesh) to 45 s (72 atoms, 1 k-point, spin-polarised) on 4 vCPUs (Intel Xeon), summing to 2.9 min.", "Our DFT code, HSE06 single point with band energies (12 atoms, 32 k-points, bands at 1 k-point): 15 s on 16 vCPUs (AMD EPYC).", "Our DFT code, r²SCAN single point with band energies (12 atoms, 5×5×5 k-mesh, bands at 4 k-points): 7 s on 4 vCPUs (AMD EPYC).", "Our DFT code, r²SCAN DFPT Γ-point phonons, permittivity and Born charges with their ground state (12 atoms, 4×4×4 k-mesh, further k-points of its own for the field's response): 42 s on 4 vCPUs (Intel Xeon 6975P-C).", "pydefect, finite-size charge corrections, 21 runs: 2 to 3 s each on 4 vCPUs, summing to 46 s.", "Its runs, timed or not, include those on the perfect crystal, and any on an element, but not those behind its hull of competing phases."]}}